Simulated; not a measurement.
{"formula": "AuSe", "space_group": "C2/m", "property": "relaxed structure and ground state", "method": {"name": "B3LYP", "program": "dft", "in_general": "The crystal is relaxed with density functional theory in a plane-wave PAW code, using B3LYP, a hybrid functional that was fitted to molecules, with a fifth of exact exchange, with spin. DFT starts from a learned potential's guess (PET-MAD or PET-OMat) where that lies near the starting structure, and from the starting structure too where the guess goes far. A few collinear magnetic orders are tried wherever a moment survives, and the relaxation keeps the starting symmetry unless such an order lowers it. All this is at 0 K, for perfectly ordered crystals, without zero-point energy, spin–orbit coupling, a Hubbard U or long-range dispersion forces. Here r²SCAN relaxes each crystal first and searches its magnetic orders. B3LYP then relaxes it again on a coarser k-mesh, and its energy is corrected to the usual mesh by the change that r²SCAN shows between the two. In HSE06, where we tested it, that leaves an error of about 2 meV per atom in an insulator, and up to 20 in a metal. Where both functionals give a crystal no moments and a gap of over 0.15 eV, and r²SCAN shows that the coarser mesh displaces its structure, that is corrected in the same way.", "caveats": ["Another known form has the same space group, so a measurement may be of that."]}, "caution": "Some of these results are doubtful; see the notes after them.", "structure": {"cell": {"a": 20.088, "b": 3.746, "c": 6.565, "beta": 95.35}, "sites": [["Au", "2a", 0, 0, 0], ["Au", "2d", 0, 0.5, 0.5], ["Se", "4i", 0.0613, 0, 0.6951]], "relaxed_in": "B3LYP", "starting_structure": "a measured one from the Crystallography Open Database", "before_relaxation": {"space_group": "C2/m", "cell": {"a": 8.355, "b": 3.663, "c": 6.262, "beta": 106.03}, "sites": [["Au", "2a", 0, 0, 0], ["Au", "2d", 0, 0.5, 0.5], ["Se", "4i", 0.162, 0, 0.732]]}}, "values": {"volume_Å3_per_atom": 61.48, "density_g_per_cm3": 3.73, "formation_energy_eV_per_atom": -0.218, "band_gap_eV": 2.15, "least_direct_gap_eV": 2.48, "magnetic_order": "none"}, "measured": ["The calculation began from the structure of COD 1510294 (Rabenau and Schulz, Journal of the Less Common Metals, 1976, doi:10.1016/0022-5088(76)90235-6)."], "notes_on_the_results": {"notes": ["Relaxed AuSe: space group C2/m, 4 atoms in the primitive cell, 61.48 Å³ per atom, 3.73 g/cm³", "Neighbours: Au1 has 2 Se at 2.45 Å (180° apart). Au2 has 4 Se at 2.52 Å [AuSe₄ square, angles 84 to 96°]. Se has 3 Au (1 at 2.45 and 2 at 2.52 Å). The shortest Au–Au distance is 3.75 Å.", "The strongest bonds, judged by their lengths, form layers.", "Formation energy: −0.218 eV per atom, from fcc Au (space group Fm-3m) and trigonal Se (space group P3_121).", "Magnetism: no moments.", "r²SCAN had relaxed the crystal to 25.08 Å³ per atom.", "Band gap (B3LYP): 2.15 eV, indirect, from the zone-boundary point k = (1, 0, −0.5) to a point near k = (0.23, 0.28, 0). The least direct gap is 2.48 eV, at a point near k = (0.01, 0.17, 0.41). On this structure r²SCAN's gap is 1.32 eV, and its least direct gap is 1.67 eV. Here k is in the reciprocal axes of the conventional cell."], "on_the_method": {"caveats": ["Its layers, chains or molecules are all but unbound in this functional, so its volume probably depends on where the relaxation stopped."]}}, "run_times": {"this_calculation": ["r²SCAN single point, 4 runs (4 atoms): from 5 s (98 k-points, spin-polarised) to 9 s (160 k-points) on 4 vCPUs (AMD EPYC), summing to 28 s.", "r²SCAN relaxation (4 atoms, 192 k-points, 8 steps): 11 s on 4 vCPUs (AMD EPYC).", "r²SCAN relaxation (4 atoms, 400 k-points, 2 steps): 3 s on 16 vCPUs (AMD EPYC).", "B3LYP relaxation, 3 runs (4 atoms): from 13 s (36 k-points, 2 steps) to 3.5 min (100 k-points, 30 steps) on 16 vCPUs, summing to 6.3 min.", "r²SCAN single point with band energies, 4 runs (4 atoms, 36 k-points): from 5 s (bands at 15 k-points) to 12 s (bands at 99 k-points) on 4 vCPUs (AMD EPYC), summing to 32 s.", "B3LYP single point with band energies (4 atoms, 64 k-points, bands at 5 k-points): 20 s on 16 vCPUs (AMD EPYC).", "Together these used 1.9 vCPU-hours."]}}